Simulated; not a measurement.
{"fragment": "Sc(Me-amd)Cp2", "formula": "ScC14H19N2", "covered_by": "Al*, 31 in the cell, or 15.3 a nm²", "abbreviations": {"Me-amd": "N,N'-dimethylacetamidinate, C4H9N2", "Cp": "cyclopentadienyl, C5H5"}, "face": "Al₃Sc(111)", "about": "Part of a network of reactions for the thermal atomic layer deposition of Al3Sc on itself. The slab was cut from the crystal at rev-vdW-DF2's lattice (a = 4.094 Å), and is 7.3 Å thick, with its lowest 50% of atoms held and Al and Sc outermost. In rev-vdW-DF2 it had the lowest surface energy of 9 endings of 5 low-index faces that aren't polar, each in its smallest cell, at chemical potentials midway between those of the film's equilibria with its two neighbouring solids. In rev-vdW-DF2's tests of this slab with Cl, CO and an adatom, a finer k-mesh than the energies' moved an energy of adsorption by up to 0.03 eV (2.3%), a wider cell (where the site was the same) by 0.04 eV (2.8%), and more held layers by 0.11 eV (7.6%), where the percentages are of those energies' mean size.", "method": "Plane-wave PAW DFT in our DFT code. rev-vdW-DF2 made the structures and vibrations, from starts that learned potentials proposed, and r²SCAN+rVV10, optB88-vdW and RPBE are single points on those structures. optB88-vdW is close kin to rev-vdW-DF2, so their agreement shows little. RPBE has no dispersion, so it binds large fragments too weakly, to the slab and to each other. A star marks what is adsorbed. Energies are electronic, with no zero-point energy unless they say so. PET-MAD ran with D3 dispersion. The slab is Al84Sc28, with its lowest 56 atoms held, in a cell of 2.03 nm² by 32.5 Å, with a dipole correction. Its k-mesh is 2×2 shifted for structures and 2×2 shifted for energies, which are extrapolated from a Gaussian smearing of 0.2 eV. Each energy had a search for lower electronic states. rev-vdW-DF2's also tested for a magnet, and the other methods have spin only where it found one. In a bond or a structure the slab's atoms are marked (s) and the layer's (l), and z is from the slab's highest atom under the layer alone. Atoms count as bonded within 1.22 times the sum of their covalent radii plus 0.1 Å, and hollows of different stacking aren't told apart. Wavenumbers are with the slab held still, so by the reduced mass the stretch of a bond to one of its atoms is too low, by up to about half where that atom is much the lighter. The layer is held still too, so the stretch of a heavy atom's bond to one of its light atoms can be several times too low. The layer serves as the surface. Its atoms stay near their places in the lowest arrangement found in which all touch the slab, and none of the slab's moves by over about 1.8 Å. Each energy is taken against that layer alone. Whatever the equation names is added to the whole layer. Whether such a layer would form, or last at a process's temperature, isn't tested here.", "the_layer_alone_in_rev-vdW-DF2": {"copies_by_their_bonds": {"Al to 2 Al and 1 Sc": 12, "Al to 2 Al": 6, "Al to 1 Al": 6, "Al to 1 Al and 1 Sc": 6, "Al to 1 Sc": 1}, "contacts_of_bonding_length_between_copies": {"Al–Al": 93}}, "known_errors": ["Against 9 binding energies of H, O and small molecules on Ru, Rh and Ir, derived from measurements, the mean absolute error was 0.33 eV (29% of the mean size) in rev-vdW-DF2, 0.49 (43%) in r²SCAN+rVV10, 0.33 (29%) in optB88-vdW and 0.29 (25%) in RPBE. In rev-vdW-DF2, all of them were too strong. RPBE's error is mostly that of NH₃ and two alkanes, which it binds too weakly or not at all. In rev-vdW-DF2, 7 differences between them of over 0.2 eV (0.61 on average) were 25% off, and 100% had the right sign. So rev-vdW-DF2 missed our pass mark (0.2 eV and 25%, with differences under 50% off and 85% right in sign). Trends between faces are barely tested. No measured case had a halogen, a precursor or a large ligand, or was on Mo or a compound.", "In all 26 whole reactions that were checked against tabulated enthalpies (of metal halides, carbonyls and RuO₄), all four methods put the way from the gaseous precursor to the film too far uphill, by a mean 1.6 to 1.9 eV a molecule (47% to 57% of the mean size). Their spread doesn't show this error, and how it's shared among the steps is unknown.", "That check is of clean faces. Among spectators only two values were checked, water's binding among O on Ru and CO's barrier to burning among O on Rh (with 0.44 of a layer, against the measured 0.5), and the mean absolute error was 0.18 eV (20% of the mean size) in rev-vdW-DF2, 0.33 (37%) in r²SCAN+rVV10, 0.18 (21%) in optB88-vdW and 0.27 (30%) in RPBE. These are too few for a pass.", "A lower arrangement may exist. A fragment that is no step's reactant has seldom had such a start.", "Of 161 random states and tops on covered faces, a search twice as long from another seed found one lower by over 0.1 eV for 29 (18%), by 1.12 eV at most, and only a higher one for 25. It found one for 1 of the 2 that had none.", "In 14 random cases with no spin in the narrower cells, VASP's r²SCAN+rVV10 gave the saddles' heights over their two ends within 0.008 eV of this program's on average (1.0% of their mean size), and 0.04 eV at worst."], "search": "The learned potential PET-MAD relaxed 112 starts, and then 96 changes to the lowest. The starts brought the free molecule down onto the layer, so a lower form may lie behind a barrier. Another learned potential relaxed the lowest again, with more starts. DFT relaxed 4 of the proposed structures.", "reaction": "Sc(Me-amd)Cp2(g) → Sc(Me-amd)Cp2*", "its_energy_eV": {"covered": {"rev-vdW-DF2": -0.97, "r²SCAN+rVV10": -0.81, "optB88-vdW": -1.21, "RPBE": 0.31, "range": "1.52 eV, 184% of their mean size (0.40 eV without RPBE)", "signs": "differ, but only by RPBE's"}, "clean": {"rev-vdW-DF2": -1.25, "r²SCAN+rVV10": -1.29, "optB88-vdW": -1.32, "RPBE": 0.13}}, "rise_from_the_clean_face_eV": {"rev-vdW-DF2": 0.29, "r²SCAN+rVV10": 0.48, "optB88-vdW": 0.1, "RPBE": 0.18, "range": "0.38 eV, 145% of their mean size (0.38 eV without RPBE)", "signs": "agree"}, "in_rev-vdW-DF2": {"bonded": "C to 1 Al", "bonded_on_the_clean_face": "C to 1 Sc (×5)", "bonds_to_the_slab_Å": {"C17–Al(l)": [2.23]}, "own_bonds_Å": {"Sc1–N6": 2.15, "C2–N6": 1.45, "Sc1–C7": 2.58, "N6–C7": 1.34, "C7–C8": 1.5, "Sc1–N12": 2.16, "C7–N12": 1.34, "N12–C13": 1.45, "Sc1–C17": 2.52, "Sc1–C19": 2.54, "C17–C19": 1.44, "Sc1–C21": 2.6, "C19–C21": 1.4, "Sc1–C23": 2.59, "C21–C23": 1.43, "Sc1–C25": 2.52, "C17–C25": 1.45, "C23–C25": 1.4, "Sc1–C27": 2.5, "Sc1–C29": 2.49, "C27–C29": 1.42, "Sc1–C31": 2.48, "C29–C31": 1.42, "Sc1–C33": 2.47, "C31–C33": 1.42, "Sc1–C35": 2.48, "C27–C35": 1.42, "C33–C35": 1.42}, "bader_charge_e": -0.1, "bader_charges_e": {"Sc1": 1.8, "C2": 0.36, "N6": -1.21, "C7": 0.98, "C8": -0.0, "N12": -1.21, "C13": 0.36, "C17": -0.47, "C19": -0.15, "C21": -0.11, "C23": -0.12, "C25": -0.15, "C27": -0.14, "C29": -0.16, "C31": -0.13, "C33": -0.13, "C35": -0.17}, "work_function_eV": {"the_layer_alone": 4.22, "with_it": 3.52}, "wavenumbers_cm-1": "15 22 28 41 47 48 56 61 66 70 82 96 107 119 131 139 186 208 214 224 234 261 263 285 296 322 349 385 543 555 569 593 604 609 610 763 771 774 777 784 788 803 831 834 834 835 870 872 878 891 944 987 989 1003 1007 1009 1048 1052 1052 1054 1057 1078 1088 1104 1111 1125 1135 1208 1237 1250 1319 1340 1354 1359 1363 1378 1396 1400 1414 1417 1430 1431 1434 1441 1443 1446 1448 1463 1507 2862 2872 2918 2920 2932 2985 2993 2999 3049 3053 3112 3116 3120 3123 3129 3140 3142 3144 3154", "structure_Å": "Sc1 0.00 0.00 7.88; C2 1.81 2.60 6.53; H3 0.99 3.27 6.82; H4 2.74 3.01 6.96; H5 1.90 2.65 5.42; N6 1.51 1.26 6.99; C7 2.35 0.23 6.85; C8 3.70 0.33 6.20; H9 4.49 0.06 6.92; H10 3.91 1.33 5.81; H11 3.77 -0.38 5.36; N12 1.87 -0.92 7.32; C13 2.62 -2.15 7.23; H14 2.07 -2.96 7.73; H15 2.78 -2.47 6.18; H16 3.62 -2.08 7.71; C17 -0.63 -0.62 5.51; H18 0.38 -0.70 5.11; C19 -1.25 -1.61 6.36; H20 -0.97 -2.67 6.39; C21 -2.27 -0.99 7.08; H22 -2.95 -1.49 7.77; C23 -2.29 0.40 6.75; H24 -3.00 1.13 7.13; C25 -1.28 0.64 5.81; H26 -1.03 1.60 5.35; C27 -1.38 0.22 9.95; H28 -2.46 0.15 9.88; C29 -0.62 1.41 9.83; H30 -1.02 2.41 9.66; C31 0.75 1.07 9.98; H32 1.59 1.76 9.93; C33 0.84 -0.33 10.18; H34 1.75 -0.90 10.31; C35 -0.48 -0.86 10.15; H36 -0.75 -1.90 10.28; Al(l) -1.41 -0.93 3.45"}, "doubts": ["Some of these results are doubtful; see the notes after them."], "notes_on_the_results": {"doubts": ["Sc(Me-amd)Cp2* moves distant atoms of the slab or the layer by up to 0.84 Å, so its energy may include a change of the face itself."]}, "run_times": ["a search for a fragment's layers with the learned potential PET-MAD (147 atoms): 6,110 s on 16 vCPUs (AMD EPYC).", "anneals by molecular dynamics, and relaxations with a learned potential, and not DFT, 2 runs (143 to 144 atoms): 109 to 143 s each on one shared H100.", "relaxations with a learned potential, and not DFT, 3 runs (143 to 179 atoms): 2 to 24 s each on one shared H100.", "rev-vdW-DF2 relaxation of a slab in our DFT code, 12 runs (143 to 179 atoms): 71 to 1,958 s each on 16 vCPUs (AMD EPYC, Intel Xeon).", "rev-vdW-DF2 single point on a slab in our DFT code, with a search for lower electronic states, 5 runs (143 to 179 atoms): 164 to 732 s each on 16 vCPUs (AMD EPYC, Intel Xeon).", "a search for a fragment's poses with the learned potential PET-MAD (179 atoms): 3,033 s on 16 vCPUs (AMD EPYC).", "r²SCAN+rVV10 single point on a slab in our DFT code, with a search for lower electronic states, 2 runs (143 to 179 atoms): 171 to 187 s each on 16 vCPUs (AMD EPYC).", "optB88-vdW single point on a slab in our DFT code, with a search for lower electronic states, 2 runs (143 to 179 atoms): 122 to 134 s each on 16 vCPUs (Intel Xeon).", "RPBE single point on a slab in our DFT code, with a search for lower electronic states, 2 runs (143 to 179 atoms): 47 to 57 s each on 16 vCPUs (AMD EPYC).", "rev-vdW-DF2 force constants of an adsorbate by finite differences in our DFT code, 6 runs (179 atoms): 1,180 to 2,061 s each on 16 vCPUs (AMD EPYC, Intel Xeon)."]}